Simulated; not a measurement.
{"material": "Fd-3m YRh₂(111) on R-3m PtCoO₂(0001)", "family": "joints between two conductors", "design": {"substrate": "PtCoO2", "film": "YRh2", "fit": 1}, "method": "One abrupt interface between two stoichiometric slabs in vacuum, at 0 K, with the film strained to the substrate. Indices are on the axes of each space group's standard setting. Each crystal was relaxed beforehand in r²SCAN+rVV10 in VASP. The learned potential PET-MAD ranked its faces and endings, and with D3 chose the arrangement, and but for magnetic metals and some other magnets set the film's thinning and inner displacements and each slab's far face, which DFT holds as they are. r²SCAN+rVV10 in our DFT code (PAW, 480 eV, dipole correction) relaxed up to 6 Å on each side of the interface, and the same atoms of each slab alone, for up to three pairs of endings. The values are those of the pair with the highest work of separation less the cost of its two cuts, which is the potential's less what the bare slabs gain in DFT.", "check_against_measurements": {"summary": "The works were compared with published values for 30 pairs. The 6 pairs of solid elements, whose values rest on estimated surface energies, were 0.27 J/m² off (root mean square), but the 24 of a metal on a carbide, nitride or boride, mostly measured as liquid drops and then raised by 28% (the median by which the solid metals' calculated surface energies exceed their liquids' measured surface tensions), were 1.3 J/m² too high on average, and their differences hardly beat predicting none (1.15 against 1.26 J/m²). The work functions of 41 faces, nearly all of elements, were 0.31 eV off, and 0.11 eV too low on average. Works between other compounds, and the distance, are unchecked. About a fifth of the library was added after this comparison: most of its magnets, ordered alloys and semimetals, every crystal of over 24 atoms, and those with Pr, Nd or a noble gas.", "properties": {"work of separation": {"bar": "missed, with an error in a change of 1.18 J/m², against a bar of 0.45 and 1.44 for predicting no change", "least_change_taken_as_resolved": "1.45 J/m²"}, "contact potential": {"bar": "missed, with an error in a change of 0.41 eV, against a bar of 0.30 and 0.82 for predicting no change", "least_change_taken_as_resolved": "0.45 eV"}}}, "warnings": ["Nothing tests how far the two crystals would react in time, or whether this interface could be grown. Other faces, endings or oxygen contents can give very different values."], "substrate": {"formula": "PtCoO2", "space_group": "R-3m", "lattice_lengths_A": [2.815, 2.815, 17.819], "face": "(0001)", "cells_in_the_ending": 1, "outer_planes_before_relaxing": "Pt, O at 2.0 Å, Co at 3.0 Å", "on_the_relaxed_bare_face": "each element's outermost atom lies at a depth of 0.0 Å for Pt, 2.0 Å for O and 3.0 Å for Co", "bare_work_function_eV": 5.26}, "film": {"formula": "YRh2", "space_group": "Fd-3m", "lattice_lengths_A": [7.482, 7.482, 7.482], "face": "(111)", "cells_in_the_ending": 1, "outer_planes_before_relaxing": "Y, Rh at 0.5 Å, Y at 1.1 Å, Rh₃ at 2.7 Å", "on_the_relaxed_bare_face": "each element's outermost atom lies at a depth of 0.0 Å for Y and 0.6 Å for Rh", "note": "The lattice lengths are the unstrained crystal's, and the bare levels the strained film's.", "bare_work_function_eV": 3.5}, "fit": "4 cells of YRh₂(111) on 13 of PtCoO₂(0001), with [1-10] along [52-70], in 89.2 Å² and 176 atoms; the film is strained by −4.1% and −4.1% in the plane and +3.7% along its normal", "values": {"work_of_separation_J_per_m2": 5.41, "shortest_distance_across_A": 2.48, "contact_potential_eV": -1.77}, "standard_errors": {}, "definitions": {"work_of_separation_J_per_m2": "The energy to part the interface into two relaxed slabs, with the film still strained.", "shortest_distance_across_A": "The shortest distance between an atom of the substrate and one of the film.", "contact_potential_eV": "The film's work function less the substrate's, on the bare faces that join."}, "search": ["the learned potential PET-MAD, with D3's dispersion, relaxed 96 placings of 6 pairs of endings, and has a work of separation of 5.36 J/m² for this one", "PtCoO₂ ends, before relaxing and in one cell of its face, in Pt, O at 2.0 Å, Co at 3.0 Å", "YRh₂ ends, before relaxing and in one cell of its face, in Y, Rh at 0.5 Å, Y at 1.1 Å, Rh₃ at 2.7 Å"], "other_endings": ["in the same DFT with YRh₂ ending in Y, Rh₃ at 1.6 Å, which ranks 0.34 J/m² behind: contact potential −2.87 eV and work of separation 4.81 J/m², with a bare work function of 2.40 eV for YRh₂ and Y–O nearest across (its joined cell's furthest atom, of Pt, moved 2.77 Å; less sure, for a rearranged joined cell and the start of a reaction or of mixing)", "in the same DFT with YRh₂ ending in Rh, Y at 0.5 Å, Rh₃ at 2.2 Å, which ranks 0.37 J/m² behind: contact potential −1.86 eV and work of separation 4.80 J/m², with a bare work function of 3.41 eV for YRh₂ and Rh–Pt nearest across (its joined cell's furthest atom, of Y, moved 0.67 Å)"], "bonding": "shortest distance across 2.48 Å (Y–Pt, the film's atom first); contacts within 1.17 times their covalent radii and 0.7 Å of both atoms' shortest: Y–Pt 26.9 per nm² at 2.48–3.33 Å, Rh–Pt 13.4 per nm² at 2.64–2.79 Å", "structure": {"cell_A": [[-2.815, 9.753, 0.0], [-7.038, -7.315, 0.0], [0.0, 0.0, 38.4]], "symbols": "O Co O Pt O Co O Pt O Co O Pt O Co O Pt O Co O Pt O Co O Pt O Co O Pt O Co O Pt O Co O Pt O Co O Pt O Co O Pt O Co O Pt O Co O Pt O Co O Pt O Co O Pt O Co O Pt O Co O Pt O Co O Pt O Co O Pt O Co O Pt O Co O Pt O Co O Pt O Co O Pt O Co O Pt O Co O Pt O Co O Pt Rh Rh Rh Y Rh Y Rh Rh Rh Y Rh Y Rh Rh Rh Y Rh Y Rh Rh Rh Y Rh Y Rh Rh Rh Y Rh Y Rh Rh Rh Y Rh Y Rh Rh Rh Y Rh Y Rh Rh Rh Y Rh Y Rh Rh Rh Y Rh Y Rh Rh Rh Y Rh Y Rh Rh Rh Y Rh Y Rh Rh Rh Y Rh Y", "substrate_atoms": 104, "positions_from_the_learned_potential_A": [[-4.22, -4.06, 7.54], [-5.63, -3.25, 8.41], [-7.04, -2.44, 9.41], [-7.04, -2.44, 11.38], [-7.05, -2.46, 13.35], [-4.24, -4.07, 14.36], [-5.66, -3.24, 15.28], [-6.02, -3.17, 17.77], [-5.63, -1.63, 7.54], [-7.04, -0.81, 8.41], [-8.44, -0.0, 9.41], [-8.45, -0.0, 11.38], [-8.46, 0.03, 13.35], [-5.62, -1.66, 14.28], [-7.03, -0.81, 15.07], [-7.08, -0.81, 17.07], [-7.04, 0.81, 7.54], [-8.44, 1.62, 8.41], [-9.85, 2.44, 9.41], [-2.82, 9.75, 11.38], [-7.03, -7.29, 13.39], [-7.02, 0.84, 14.28], [-8.38, 1.63, 15.29], [-8.11, 1.62, 17.43], [-2.81, -1.63, 7.54], [-4.22, -0.81, 8.41], [-5.63, -0.0, 9.41], [-5.63, -0.0, 11.38], [-5.6, 0.0, 13.35], [-2.81, -1.63, 14.38], [-4.26, -0.87, 15.29], [-4.43, -1.1, 17.44], [-4.22, 0.81, 7.54], [-5.63, 1.62, 8.41], [-7.04, 2.44, 9.41], [-7.04, 2.44, 11.38], [-7.03, 2.48, 13.38], [-4.22, 0.8, 14.35], [-5.62, 1.6, 15.28], [-5.53, 1.27, 17.77], [-5.63, 3.25, 7.54], [-7.04, 4.06, 8.41], [-5.63, -4.88, 9.41], [-5.63, -4.88, 11.38], [-5.65, -4.88, 13.39], [-5.62, 3.25, 14.36], [-7.02, 4.03, 15.33], [-6.47, 3.64, 17.38], [-1.41, 0.81, 7.54], [-2.81, 1.62, 8.41], [-4.22, 2.44, 9.41], [-4.22, 2.44, 11.38], [-4.21, 2.43, 13.4], [-1.41, 0.82, 14.36], [-2.83, 1.59, 15.35], [-2.93, 0.96, 17.46], [-2.81, 3.25, 7.54], [-4.22, 4.06, 8.41], [-5.63, 4.87, 9.41], [-5.63, 4.88, 11.38], [-5.63, 4.88, 13.39], [-2.83, 3.25, 14.37], [-4.2, 4.1, 15.33], [-4.16, 4.78, 17.37], [-4.22, 5.69, 7.54], [-5.63, 6.5, 8.41], [-4.22, -2.44, 9.41], [-4.22, -2.44, 11.38], [-4.19, -2.46, 13.38], [-4.23, 5.71, 14.36], [-5.67, 6.51, 15.33], [-3.49, -3.53, 17.39], [-8.44, 3.25, 7.54], [-7.04, -5.69, 8.41], [-1.41, 2.44, 9.41], [-1.41, 2.44, 11.38], [-1.43, 2.44, 13.39], [-8.45, 3.26, 14.37], [-7.07, -5.66, 15.35], [-7.58, -5.26, 17.46], [-7.04, -4.06, 7.54], [-1.41, 4.06, 8.41], [-2.81, 4.87, 9.41], [-2.82, 4.88, 11.38], [-2.85, 4.87, 13.38], [-7.06, -4.06, 14.35], [-1.45, 4.12, 15.29], [-1.58, 4.38, 17.44], [-8.44, -1.63, 7.54], [-2.81, 6.5, 8.41], [-4.22, 7.31, 9.41], [-4.22, 7.31, 11.38], [-4.22, 7.33, 13.39], [-8.48, -1.61, 14.28], [-2.8, 6.53, 15.28], [-2.58, 6.79, 17.77], [-2.81, 8.13, 7.54], [-1.41, -0.81, 8.41], [-2.81, -0.0, 9.41], [-2.82, -0.0, 11.38], [-2.8, -0.01, 13.39], [-2.81, 8.14, 14.35], [-1.37, -0.8, 15.35], [-0.79, -0.55, 17.46], [-1.76, 4.67, 30.86], [-4.23, 5.28, 30.85], [-2.47, 7.12, 30.85], [-2.12, -2.03, 29.55], [-2.82, 5.69, 28.69], [-5.63, 4.88, 28.19], [-3.88, 6.71, 26.49], [-3.51, -2.44, 26.5], [-3.17, 4.25, 26.5], [-5.63, 4.88, 24.86], [-2.13, -2.04, 24.25], [-2.82, 5.69, 23.68], [-3.16, -1.02, 21.98], [-3.52, 8.14, 22.04], [-5.26, 6.29, 21.99], [-2.87, 5.68, 20.4], [-4.18, 0.05, 19.77], [-2.19, -2.03, 19.17], [-0.36, -0.21, 30.86], [-2.82, 0.41, 30.85], [-1.06, 2.24, 30.85], [-3.52, 2.85, 29.55], [-1.41, 0.81, 28.69], [-4.23, 0.0, 28.19], [-2.47, 1.83, 26.49], [-4.92, 2.44, 26.5], [-1.76, -0.62, 26.5], [-4.22, 0.0, 24.86], [-3.53, 2.87, 24.25], [-1.41, 0.81, 23.65], [-4.57, 3.85, 21.98], [-2.11, 3.24, 22.01], [-3.85, 1.42, 22.04], [-1.41, 0.82, 20.31], [-5.63, 4.88, 19.67], [-3.5, 2.91, 19.17], [-5.28, 1.01, 30.86], [-7.75, 1.63, 30.85], [-5.98, 3.46, 30.85], [-5.64, -5.69, 29.55], [-6.34, 2.03, 28.69], [-9.15, 1.22, 28.19], [-7.4, 3.05, 26.49], [-7.03, -6.09, 26.5], [-6.69, 0.6, 26.5], [-9.15, 1.22, 24.86], [-5.62, -5.69, 24.25], [-6.33, 2.04, 23.69], [-6.68, -4.69, 22.02], [-7.03, 4.48, 22.01], [-8.79, 2.65, 21.99], [-6.32, 2.1, 20.42], [-7.74, -3.71, 19.78], [-5.6, -5.74, 19.16], [-3.88, -3.86, 30.86], [-6.34, -3.25, 30.85], [-4.58, -1.42, 30.85], [-7.04, -0.81, 29.55], [-4.93, -2.84, 28.69], [-7.74, -3.66, 28.19], [-5.99, -1.83, 26.49], [-8.44, -1.22, 26.5], [-5.28, -4.28, 26.5], [-7.74, -3.65, 24.86], [-7.04, -0.81, 24.26], [-4.92, -2.85, 23.69], [-8.11, 0.21, 22.05], [-5.6, -0.4, 22.07], [-7.39, -2.26, 22.06], [-4.88, -2.9, 20.42], [-9.21, 1.24, 19.77], [-7.01, -0.82, 19.63]], "relaxed_positions_A": [[-4.22, -4.06, 7.54], [-5.63, -3.25, 8.41], [-7.04, -2.44, 9.41], [-7.04, -2.44, 11.38], [-7.06, -2.47, 13.35], [-4.23, -4.08, 14.37], [-5.66, -3.25, 15.3], [-6.05, -3.24, 17.73], [-5.63, -1.63, 7.54], [-7.04, -0.81, 8.41], [-8.44, -0.0, 9.41], [-8.45, -0.0, 11.38], [-8.46, 0.03, 13.35], [-5.62, -1.66, 14.29], [-7.04, -0.81, 15.09], [-7.03, -0.82, 17.12], [-7.04, 0.81, 7.54], [-8.44, 1.62, 8.41], [-9.85, 2.44, 9.41], [-2.82, 9.75, 11.38], [-7.03, -7.3, 13.39], [-7.02, 0.84, 14.29], [-8.38, 1.63, 15.31], [-8.03, 1.62, 17.52], [-2.81, -1.63, 7.54], [-4.22, -0.81, 8.41], [-5.63, -0.0, 9.41], [-5.63, -0.0, 11.38], [-5.6, 0.0, 13.35], [-2.81, -1.63, 14.38], [-4.25, -0.87, 15.3], [-4.44, -1.16, 17.49], [-4.22, 0.81, 7.54], [-5.63, 1.62, 8.41], [-7.04, 2.44, 9.41], [-7.04, 2.44, 11.38], [-7.03, 2.47, 13.38], [-4.22, 0.8, 14.36], [-5.62, 1.6, 15.31], [-5.42, 1.24, 17.66], [-5.63, 3.25, 7.54], [-7.04, 4.06, 8.41], [-5.63, -4.88, 9.41], [-5.63, -4.88, 11.38], [-5.65, -4.88, 13.4], [-5.62, 3.25, 14.37], [-7.02, 4.03, 15.34], [-6.39, 3.6, 17.49], [-1.41, 0.81, 7.54], [-2.81, 1.62, 8.41], [-4.22, 2.44, 9.41], [-4.22, 2.44, 11.38], [-4.22, 2.43, 13.4], [-1.41, 0.81, 14.37], [-2.82, 1.58, 15.36], [-2.88, 0.83, 17.54], [-2.81, 3.25, 7.54], [-4.22, 4.06, 8.41], [-5.63, 4.87, 9.41], [-5.63, 4.88, 11.38], [-5.63, 4.87, 13.39], [-2.83, 3.25, 14.38], [-4.21, 4.09, 15.35], [-4.15, 4.86, 17.49], [-4.22, 5.69, 7.54], [-5.63, 6.5, 8.41], [-4.22, -2.44, 9.41], [-4.22, -2.44, 11.38], [-4.2, -2.46, 13.38], [-4.23, 5.7, 14.37], [-5.66, 6.5, 15.34], [-3.54, -3.57, 17.4], [-8.44, 3.25, 7.54], [-7.04, -5.69, 8.41], [-1.41, 2.44, 9.41], [-1.41, 2.44, 11.38], [-1.43, 2.43, 13.39], [-8.44, 3.26, 14.38], [-7.08, -5.67, 15.36], [-7.68, -5.23, 17.53], [-7.04, -4.06, 7.54], [-1.41, 4.06, 8.41], [-2.81, 4.87, 9.41], [-2.82, 4.88, 11.38], [-2.85, 4.86, 13.38], [-7.06, -4.06, 14.36], [-1.45, 4.12, 15.3], [-1.61, 4.42, 17.49], [-8.44, -1.63, 7.54], [-2.81, 6.5, 8.41], [-4.22, 7.31, 9.41], [-4.22, 7.31, 11.38], [-4.22, 7.33, 13.4], [-8.48, -1.62, 14.29], [-2.79, 6.52, 15.31], [-2.57, 6.86, 17.67], [-2.81, 8.13, 7.54], [-1.41, -0.81, 8.41], [-2.81, -0.0, 9.41], [-2.82, -0.0, 11.38], [-2.81, -0.02, 13.39], [-2.8, 8.14, 14.36], [-1.37, -0.79, 15.36], [-0.68, -0.51, 17.5], [-1.78, 4.67, 30.89], [-4.25, 5.28, 30.88], [-2.48, 7.11, 30.88], [-2.13, -2.03, 29.58], [-2.83, 5.69, 28.72], [-5.65, 4.87, 28.22], [-3.89, 6.7, 26.52], [-3.53, -2.44, 26.53], [-3.19, 4.25, 26.53], [-5.65, 4.88, 24.89], [-2.15, -2.04, 24.27], [-2.84, 5.69, 23.67], [-3.17, -1.02, 21.99], [-3.54, 8.13, 22.07], [-5.28, 6.31, 22.0], [-2.89, 5.66, 20.34], [-4.24, 0.04, 19.84], [-2.18, -2.03, 19.11], [-0.37, -0.21, 30.89], [-2.84, 0.4, 30.88], [-1.07, 2.24, 30.88], [-3.54, 2.84, 29.58], [-1.42, 0.81, 28.72], [-4.24, -0.0, 28.22], [-2.49, 1.83, 26.52], [-4.93, 2.44, 26.53], [-1.78, -0.63, 26.53], [-4.24, -0.0, 24.89], [-3.54, 2.87, 24.27], [-1.42, 0.82, 23.65], [-4.59, 3.85, 22.01], [-2.13, 3.24, 22.02], [-3.88, 1.43, 22.02], [-1.42, 0.8, 20.31], [-5.65, 4.88, 19.77], [-3.49, 2.88, 19.14], [-5.3, 1.01, 30.89], [-7.77, 1.62, 30.88], [-6.0, 3.46, 30.88], [-5.65, -5.69, 29.58], [-6.35, 2.03, 28.72], [-9.17, 1.22, 28.22], [-7.41, 3.05, 26.52], [-7.04, -6.1, 26.53], [-6.7, 0.59, 26.53], [-9.17, 1.22, 24.89], [-5.63, -5.71, 24.27], [-6.34, 2.04, 23.66], [-6.7, -4.69, 22.03], [-7.05, 4.47, 22.02], [-8.81, 2.65, 21.98], [-6.34, 2.09, 20.33], [-7.73, -3.7, 19.85], [-5.63, -5.75, 19.15], [-3.89, -3.87, 30.89], [-6.36, -3.25, 30.88], [-4.59, -1.42, 30.88], [-7.06, -0.82, 29.58], [-4.94, -2.85, 28.72], [-7.76, -3.66, 28.22], [-6.0, -1.83, 26.52], [-8.45, -1.22, 26.53], [-5.3, -4.28, 26.53], [-7.76, -3.66, 24.89], [-7.06, -0.81, 24.29], [-4.93, -2.85, 23.67], [-8.12, 0.21, 22.06], [-5.63, -0.4, 22.09], [-7.4, -2.25, 22.07], [-4.89, -2.89, 20.36], [-9.23, 1.19, 19.84], [-7.06, -0.82, 19.59]], "largest_force_eV_per_A": 0.03}, "run_times": ["structure search with the learned potential PET-MAD and D3 (176 atoms): 794 s on 16 vCPUs (AMD EPYC).", "r²SCAN+rVV10 relaxation of a slab in our DFT code, 5 runs (72 to 176 atoms): 54 to 740 s each on 16 vCPUs (AMD EPYC).", "r²SCAN+rVV10 single point of a slab in our DFT code, 3 runs (176 atoms): 338 to 398 s each on 60 vCPUs (Intel Xeon).", "r²SCAN+rVV10 single point of a slab in our DFT code, 2 runs (72 to 104 atoms): 152 to 225 s each on 16 vCPUs (AMD EPYC, Intel Xeon).", "r²SCAN+rVV10 relaxation of a slab in our DFT code, 2 runs (72 atoms): 413 to 778 s each on 16 vCPUs (AMD EPYC, Intel Xeon).", "r²SCAN+rVV10 single point of a slab in our DFT code, 2 runs (72 atoms): 307 to 395 s each on 16 vCPUs (AMD EPYC, Intel Xeon)."]}